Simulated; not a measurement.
{"formula": "CsYZnSe3", "space_group": "Cmcm", "property": "large polarons", "method": {"name": "r²SCAN+rVV10, by Fröhlich's model and Feynman's solution of it, from the band masses, the Born charges and the vibrations at Γ, with the response to a field in r²SCAN", "program": "dft", "known_error": "In our tests on six simple semiconductors and halides, the electrons' coupling lay within 20% of the value that follows from measurements in five (listed by Devreese, arXiv:cond-mat/0004497) and was half of it in CuCl (whose measured phonon we took from memory), and holes, edges of d or f bands and compounds of Pb, Bi or Po weren't tested."}, "notes": ["Spin–orbit coupling is left out. Where an edge is made of the levels of Se, other than s levels, it can change that carrier's mass severalfold, and the other values change with the mass.", "Masses are in electron masses, at the polar phonons' energy from each band edge, and α is the Fröhlich coupling. The model leaves out short-range forces, which can trap a carrier whatever its α.", "Here k is in the reciprocal vectors of the cell that is given.", "The remaining notes are on the crystal's structure and ground state.", "The gap in r²SCAN+rVV10 is typically 20 to 30% too narrow, by our tests."], "structure": {"cell": {"a": 4.129, "b": 15.784, "c": 10.908}, "sites": [["Cs", "4c", 0, 0.2589, 0.25], ["Y", "4a", 0, 0, 0], ["Zn", "4c", 0, 0.5409, 0.25], ["Se", "4c", 0, 0.946, 0.25], ["Se", "8f", 0, 0.3807, 0.5587]], "relaxed_in": "r²SCAN+rVV10", "starting_structure": "a measured one from the Crystallography Open Database"}, "values": {"electron_frohlich_coupling": 2.11, "electron_polaron_binding_meV": 49, "electron_polaron_mass_m_e": 1.0, "hole_frohlich_coupling": 2.22, "hole_polaron_binding_meV": 52, "hole_polaron_mass_m_e": 1.1, "mean_longitudinal_polar_phonon_meV": 23}, "ground_state": {"method": "r²SCAN+rVV10", "program": "dft", "energy_above_hull_meV_per_atom": 0, "magnetic_order": "none"}, "notes_on_the_results": {"notes": ["ε∞ is 5.04 and ε₀ is 10.2, and 1/ε∞ − 1/ε₀, as a mean over directions, is 0.0993. The longitudinal polar modes that screen most lie between 11 and 31 meV.", "Electrons, at the zone-boundary point k = (0, 1, 0): the conductivity mass is 0.59, and α uses ⟨√m⟩² = 0.73. Summed over the polar modes, α is 2.11, and with a mean phonon of 23 meV the length √(ħ/2mω) is 15.2 Å. The polaron is bound by 49.4 meV, and its mass is 1.0. With the band's anisotropy, the coupling is taken to add to the polaron's mass as α = 2.63 would in a round band. By direction and band, the masses run from about 0.27 to 1.6 or more, so one mass stands for them only roughly. Another valley at Γ, 0.05 eV further from the gap, is left out.", "Holes, at Γ: the conductivity mass is 0.55, and α uses ⟨√m⟩² = 0.80. Summed over the polar modes, α is 2.22, and with a mean phonon of 23 meV the length √(ħ/2mω) is 14.5 Å. The polaron is bound by 51.5 meV, and its mass is 1.1. With the band's anisotropy, the coupling is taken to add to the polaron's mass as α = 3.30 would in a round band. By direction and band, the masses run from about 0.21 to 2.6 or more, so one mass stands for them only roughly."]}, "run_times": {"this_property": ["r²SCAN+rVV10 finite-difference Γ-point phonons with their ground state (12 atoms, 81 k-points): 84 s on 16 vCPUs (AMD EPYC).", "r²SCAN DFPT permittivity and Born charges with their ground state (12 atoms, 81 k-points, further k-points of its own for the field's response): 76 s on 16 vCPUs (Intel Xeon).", "r²SCAN+rVV10 single point with band energies, 2 runs (12 atoms, 48 k-points, bands at 56 k-points): 11 to 12 s each on 16 vCPUs (AMD EPYC).", "r²SCAN+rVV10 single point with band energies, 2 runs (12 atoms, 48 k-points, bands at 4 k-points): 18 s each on 4 vCPUs (Intel Xeon).", "Together these used 51 vCPU-minutes."]}}